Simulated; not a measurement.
{"material": "amorphous B₆₄Al₃₆ oxide", "family": "silicate glasses and oxynitrides", "design": {"base": "Al", "second": "B", "second_percent": 64, "third": null, "third_percent": 0, "fourth": null, "fourth_percent": 0, "nitrogen": 0}, "nominal_atomic_percent": {"Al": 14.4, "B": 25.6, "O": 60.0}, "method": "One cell of this glass, which learned potentials quenched from the melt and DFT then relaxed. One cell's values scatter about the glass's. Springs kept the hot anions from pairing. So fast a quench leaves more disorder than a real glass has, and the composition may really crystallise or unmix. VASP then calculated the cells in r²SCAN+rVV10 at one k-point, without spin. A cell counts as relaxed if no force is over 0.15 eV/Å. A learned potential proposes how the ions follow a strain or a field, and directions in which it slides are pinned. That can leave one cell's modulus a fifth too high. The moduli are Voigt's averages, an upper bound. Neighbours are counted within 1.32 times the cation's usual distance to its three nearest anions, and their means are over the cations. The mean bond length averages each kind of bond's median. The formation energy is from the elements' crystals and molecules, whose runs had their own cutoff and k-meshes, with no correction. The electrons' responses are plain r²SCAN's. The spectrum is of independent electrons on a finer mesh, with the empty bands raised by HSE06's shift. Tauc's line is fitted where α is 30,000 to 200,000 per cm, and no gap is given where it ends well below the cells' lowest transitions. The index is at 633 nm, from ε∞ in a finite field, with that spectrum's dispersion.", "check_against_measurements": {"summary": "Against measurements on dense films and bulk glasses of oxides and oxynitrides, this method's mean error, and its root-mean-square error in a change, were: density 1% low and 5% (45 cases); Young's modulus 18% low and 21% (29 cases); index 1% high and 3% (34 cases); dielectric constant κ 3% low and 37% (76 cases); Tauc gap 13% low and 23% (31 cases, and 1 with no value). Over amorphous materials of all sorts, they were 1% high and 2% for 50 bond lengths, and 1% high and 13% for 53 coordination numbers. No formation energy or thermal conductivity was compared.", "properties": {"density": {"bar": "met", "least_change_taken_as_resolved": "12%"}, "Young's modulus": {"bar": "missed, with an error in a change of 21% (23% among films), against a bar of 11% and 64% for predicting no change", "least_change_taken_as_resolved": "26%"}, "refractive index": {"bar": "missed, with an error in a change of 4.1% among films, against a bar of 3.5% and 19% for predicting no change", "least_change_taken_as_resolved": "7%"}, "dielectric constant κ": {"bar": "missed, with an error in a change of 37% (45% among films), against a bar of 15% and 90% for predicting no change", "least_change_taken_as_resolved": "57%"}, "Tauc gap": {"bar": "missed, with an error in a change of 23%, against a bar of 9% and 39% for predicting no change", "least_change_taken_as_resolved": "26%"}, "mean bond length": {"bar": "missed, with an error in a change of 2.7% among films, against a bar of 2% and 22% for predicting no change", "least_change_taken_as_resolved": "4%"}, "mean coordination number": {"bar": "missed, with an error in a change of 13% (15% among films), against a bar of 10% and 69% for predicting no change", "least_change_taken_as_resolved": "17%"}}}, "atoms_in_the_cell": {"Al": 14, "B": 26, "O": 60}, "density_g_per_cm3": 2.212, "youngs_modulus_gpa": 66.227, "mean_coordination": 3.525, "mean_bond_length_angstrom": 1.563, "formation_energy_ev_per_atom": -2.731, "bulk_modulus_gpa": 48.741, "shear_modulus_gpa": 26.001, "failures": [], "structure_from_the_learned_potential": {"cubic_cell_side_angstrom": 10.646, "positions_angstrom": {"Al": [[8.187, 7.697, 10.573], [6.759, 8.368, 8.203], [0.504, 4.087, 1.643], [2.791, 2.265, 0.406], [8.664, 5.629, 2.828], [4.217, 9.286, 7.751], [10.61, 1.255, 5.378], [4.468, 7.72, 10.484], [1.313, 1.532, 8.121], [8.924, 1.59, 7.366], [10.112, 7.19, 4.646], [2.575, 8.533, 2.252], [7.348, 5.458, 5.354], [4.785, 3.725, 4.508]], "B": [[9.055, 9.484, 6.181], [6.242, 10.106, 1.425], [2.46, 0.257, 5.863], [2.747, 3.709, 8.537], [8.347, 10.494, 9.662], [10.266, 8.12, 1.92], [2.427, 6.004, 9.422], [9.656, 5.253, 9.984], [1.639, 6.316, 3.389], [6.617, 3.04, 6.564], [5.495, 7.766, 5.469], [5.591, 0.987, 7.225], [0.323, 7.165, 9.303], [3.7, 9.292, 4.578], [3.135, 2.567, 6.37], [7.96, 5.733, 8.34], [1.367, 9.385, 8.664], [9.265, 2.916, 3.378], [8.557, 9.821, 1.276], [6.557, 5.853, 0.87], [6.918, 3.399, 3.27], [3.749, 5.663, 2.83], [3.981, 10.338, 0.626], [7.516, 10.274, 3.302], [7.006, 10.08, 5.798], [4.82, 4.179, 0.991]], "O": [[0.899, 8.442, 1.907], [9.343, 0.209, 6.133], [6.157, 4.559, 0.819], [6.125, 4.045, 5.731], [2.984, 6.927, 10.185], [9.58, 4.025, 2.577], [4.869, 0.24, 8.032], [1.337, 0.244, 5.195], [0.422, 8.476, 9.11], [7.763, 5.595, 7.057], [3.483, 9.984, 5.812], [7.485, 9.789, 4.577], [2.922, 3.642, 7.181], [7.187, 9.152, 1.089], [7.961, 2.505, 3.381], [8.698, 10.21, 2.64], [8.312, 0.793, 8.707], [10.422, 4.539, 0.119], [4.023, 5.196, 4.045], [5.656, 2.967, 3.229], [3.702, 8.962, 0.934], [2.908, 6.847, 2.828], [4.012, 5.112, 1.64], [3.088, 4.826, 9.184], [7.725, 9.294, 6.772], [9.819, 6.719, 9.967], [5.178, 8.525, 9.112], [8.708, 4.836, 9.103], [8.7, 0.174, 0.286], [2.569, 9.021, 8.182], [8.966, 5.868, 4.66], [2.989, 9.619, 3.514], [1.17, 6.919, 4.489], [7.973, 9.163, 9.362], [1.17, 6.176, 8.879], [1.127, 5.345, 2.659], [10.639, 2.073, 7.065], [10.207, 2.286, 4.095], [9.673, 7.273, 2.849], [7.428, 6.868, 8.997], [7.912, 6.196, 1.157], [4.323, 3.074, 0.456], [6.201, 0.449, 6.074], [5.792, 6.918, 0.581], [7.926, 2.752, 6.577], [9.811, 8.503, 5.748], [2.211, 2.611, 9.214], [3.672, 2.575, 5.18], [6.333, 10.6, 2.693], [9.409, 8.636, 0.946], [5.689, 2.349, 7.324], [5.316, 10.605, 0.571], [2.615, 1.32, 6.847], [0.915, 0.015, 8.716], [5.441, 8.278, 6.786], [6.359, 6.857, 5.092], [1.529, 2.781, 1.396], [4.644, 8.325, 4.548], [2.998, 0.53, 0.389], [7.183, 4.776, 3.456]]}}, "structure_relaxed_by_dft": {"cubic_cell_side_angstrom": 10.672, "positions_angstrom": {"Al": [[8.177, 7.737, 10.617], [6.77, 8.398, 8.234], [0.516, 4.099, 1.667], [2.785, 2.275, 0.365], [8.678, 5.64, 2.837], [4.22, 9.311, 7.774], [10.635, 1.248, 5.375], [4.472, 7.753, 10.508], [1.326, 1.546, 8.116], [8.958, 1.583, 7.373], [10.132, 7.185, 4.662], [2.585, 8.546, 2.25], [7.362, 5.466, 5.384], [4.803, 3.738, 4.503]], "B": [[9.076, 9.496, 6.197], [6.258, 10.106, 1.414], [2.473, 0.265, 5.866], [2.769, 3.737, 8.533], [8.389, 10.52, 9.689], [10.303, 8.119, 1.928], [2.421, 6.041, 9.448], [9.665, 5.311, 10.046], [1.657, 6.303, 3.429], [6.63, 3.042, 6.582], [5.509, 7.781, 5.498], [5.592, 1.001, 7.264], [0.312, 7.215, 9.348], [3.716, 9.312, 4.587], [3.181, 2.575, 6.373], [7.967, 5.738, 8.376], [1.383, 9.415, 8.681], [9.279, 2.91, 3.363], [8.595, 9.839, 1.291], [6.558, 5.879, 0.879], [6.927, 3.409, 3.243], [3.755, 5.678, 2.832], [3.992, 10.37, 0.612], [7.522, 10.285, 3.318], [7.021, 10.112, 5.834], [4.819, 4.192, 0.982]], "O": [[0.908, 8.455, 1.928], [9.374, 0.197, 6.144], [6.16, 4.58, 0.819], [6.15, 4.039, 5.724], [2.99, 6.951, 10.224], [9.612, 4.043, 2.595], [4.86, 0.243, 8.056], [1.346, 0.251, 5.2], [0.428, 8.528, 9.168], [7.774, 5.552, 7.095], [3.494, 10.008, 5.823], [7.482, 9.828, 4.605], [2.992, 3.657, 7.184], [7.217, 9.158, 1.081], [7.971, 2.504, 3.323], [8.712, 10.223, 2.664], [8.38, 0.794, 8.732], [10.443, 4.642, 0.185], [4.035, 5.21, 4.048], [5.66, 2.986, 3.206], [3.701, 8.991, 0.931], [2.909, 6.865, 2.834], [4.018, 5.125, 1.641], [3.068, 4.865, 9.18], [7.747, 9.315, 6.798], [9.816, 6.773, 9.988], [5.188, 8.556, 9.138], [8.719, 4.863, 9.171], [8.742, 0.163, 0.296], [2.578, 9.023, 8.195], [8.968, 5.885, 4.68], [3.01, 9.631, 3.514], [1.167, 6.908, 4.521], [7.989, 9.192, 9.385], [1.154, 6.22, 8.925], [1.201, 5.28, 2.731], [10.67, 2.072, 7.058], [10.203, 2.27, 4.097], [9.723, 7.244, 2.849], [7.436, 6.891, 9.012], [7.912, 6.228, 1.173], [4.31, 3.097, 0.433], [6.228, 0.457, 6.129], [5.791, 6.941, 0.575], [7.937, 2.731, 6.602], [9.816, 8.508, 5.75], [2.219, 2.634, 9.206], [3.709, 2.574, 5.177], [6.342, 10.589, 2.691], [9.436, 8.645, 0.966], [5.69, 2.366, 7.351], [5.335, 10.607, 0.562], [2.629, 1.337, 6.844], [0.946, 0.025, 8.699], [5.456, 8.313, 6.811], [6.369, 6.861, 5.134], [1.514, 2.782, 1.351], [4.663, 8.342, 4.57], [3.018, 0.544, 0.353], [7.206, 4.779, 3.454]]}}, "run_times": ["melt and quench on the learned potential PET-MAD-S 1.6 (with VASP's single points, to correct its pressure), 6 runs (100 atoms): 6,801 to 6,987 s each on 4 vCPUs (AMD EPYC).", "r²SCAN+rVV10 relaxation in VASP, 6 runs (100 atoms): 223 to 419 s each on 16 vCPUs (AMD EPYC, Intel Xeon).", "r²SCAN response to a field in VASP, 4 runs (100 atoms): 695 to 1,258 s each on 16 vCPUs (AMD EPYC, Intel Xeon).", "r²SCAN response to a field in VASP (again, by damped steps, as the Born charges had missed their sum rule) (100 atoms): 1,668 s on 16 vCPUs (AMD EPYC).", "r²SCAN+rVV10 force constants in VASP, 4 runs (100 atoms): 382 to 634 s each on 16 vCPUs (AMD EPYC, Intel Xeon).", "r²SCAN+rVV10 elastic constants in VASP, 6 runs (100 atoms): 567 to 1,588 s each on 16 vCPUs (AMD EPYC, Intel Xeon).", "HSE06 levels in VASP, 4 runs (100 atoms): 111 to 132 s each on 16 vCPUs (AMD EPYC, Intel Xeon).", "r²SCAN optical spectrum in VASP, 4 runs (100 atoms): 345 to 564 s each on 16 vCPUs (AMD EPYC)."]}